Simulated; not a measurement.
{"title": "HI turning NH₂ into NH₃, on GaN(0001), with NH₂ on three in four of the top Ga atoms and NH₃ on the rest", "sort": "an anion's removal by an acid", "process": "chemical etching, by neutral molecules or atoms in a vacuum, with no ions, light or solvent", "equation": "*Ga + *NH₂ + HI(g) → *Ga–I + NH₃(g)", "notation": "A star marks an atom that is bound to the rest of the solid, a dot a dangling bond, and (g) one molecule or atom in the gas.", "surface": "GaN(0001), with NH₂ on three in four of the top Ga atoms and NH₃ on the rest.", "molecules": ["HI, hydrogen iodide"], "series": [{"series": "A molecule parts over two of the surface's atoms (the proton's relay: none; the surface: GaN(0001), with NH₂ on three in four of the top Ga atoms and NH₃ on the rest; the atoms to which its halves are drawn: Ga and NH₂)", "what_changes": "the etchant", "here": "HI"}, {"series": "A molecule parts over two of the surface's atoms (the etchant: HI; the proton's relay: none; the atoms to which its halves are drawn: a cation and NH₂)", "what_changes": "the surface and its site", "here": "GaN(0001), with NH₂ on three in four of the top Ga atoms and NH₃ on the rest; Ga and NH₂"}], "method": {"slab": "The slab was cut from the bulk crystal, with 4 bilayers, and H on three in four of the back's N atoms, which fills its bands. The lowest 2 bilayers and those H are held. The best arrangements from annealing with the learned potential PET-MAD-S were at most 0.01 eV lower in DFT. For this record DFT relaxed all but the 57 held atoms of the slab's 144 (Ga₄₈N₆₀H₃₆), in a periodic cell of 11.01 by 11.01 Å at 120° (1.05 nm²) that is 27.5 Å high.", "dft": "Plane-wave PAW DFT, with a cutoff of 510 eV (around which the plane waves fade out), a 2×2 mesh of k-points shifted from Γ by 0.5 and 0.5 of a step, Gaussian smearing of 0.01 eV and a dipole correction. Each gas is one molecule in a box, at the same cutoff. Structures were converged on r²SCAN+rVV10's own forces, to 0.03 eV/Å unless a doubt says otherwise, by our optimiser, in which a learned potential only chooses the next point. Each energy is then a single point with a search for lower electronic states, magnetic ones included. The values in HSE06-D3(BJ), rev-vdW-DF2, RPBE and ωB97M-V are such single points on r²SCAN+rVV10's structures, and not those methods' own minima or saddles. RPBE has no dispersion term, so can put a state that dispersion binds, as it does a large adsorbed molecule, far too high.", "search": "Paths were searched with the potential PET-MAD (PET-MAD-S 1.6, learned from r²SCAN without spin), with D3(BJ) added. From 5 choices of reacting atoms it relaxed 179 poses with the bonds half made, tried to climb from 36 of them to saddles, and drove the bonds from 16 other starts, and found 23 paths, repeats included. The choices were of these sorts: over two bonded atoms; over two atoms that aren't bonded. 4 of the lowest paths were then tried in DFT. The record gives one that runs downhill from the gas if there is one, and otherwise the lowest, preferring those without side reactions. Each saddle has a negative curvature in DFT, and was followed down on both sides. A lower path, or another reaction altogether, may exist. Any barrier between the gas and the path's start wasn't searched for in DFT. Beside those counts, a second search from 40 new starts, with another learned potential, offered DFT one further path. The path that is given came from it. The lowest product was also sought by a second search, from new starts. DFT also relaxed an adsorbed form that an earlier search had met on this surface, for this step or another. That gave the adsorbed complex.", "zero_point_terms": "They are harmonic, from the vibrations of 18 atoms at and around the reacting bonds, with all the others held.", "warnings": "The optimiser's points go through the program's interface for dynamics, which can warn of a trajectory's energy whenever the search jumps to an unrelated structure. A real change of electronic state at a given structure shows against its single point, and is then listed as a doubt."}, "known_errors": ["This sort of step hasn't been checked against measurements. Where 17 saddles from the same search were set against experiments, mostly for small molecules on silicon and metals, r²SCAN+rVV10's energy from the gas was off by 0.38 eV on average (70% of their mean size), and too low in 16.", "In a random 44 steps with a whole barrier, a harder search from another seed moved that by a mean 0.04 eV (3%), and lowered no highest saddle by over 0.05 eV, but in two it found only a barrier 0.3 or 0.5 eV (5 or 48%) higher. Of eight with a partial or stray path, it lowered one by 1.05 eV (75% of those barriers' mean). Of 11 with no barrier, it gave a saddle in one. ", "Energies are electronic ones, extrapolated to no smearing, with no zero-point, thermal or entropy terms and no spin–orbit coupling. They hold for this slab and coverage, and the slab's size wasn't varied for this case."], "doubts": ["The slab is undoped, so the field of the crystal's spontaneous polarisation isn't screened by carriers.", "Some of these results are doubtful; see the notes after them."], "reacting_bonds": {"mechanism_searched": "The molecule's I goes to Ga. Its H goes to NH₂, which leaves as NH₃.", "site_and_mechanism": "over two atoms that aren't bonded", "bonds_to_form": ["Ga86–I145", "N133–H146"], "bonds_to_break": ["I145–H146"], "bonds_free_to_break_or_stay": ["N133–Ga93"]}, "outcome": "Two saddles were found on the path.", "values": [{"quantity": "barrier, for a later part of the step", "definition": "The energy of saddle 1 less that of the adsorbed complex. It's the path's largest rise from a minimum to a later saddle. The path itself starts 0.22 eV above the latter, and no barrier between those two was calculated.", "eV": {"r²SCAN+rVV10": 1.32, "HSE06-D3(BJ)": 1.36, "rev-vdW-DF2": 1.23, "RPBE": 1.23, "ωB97M-V": 1.33}, "agreement": "The slab's 4 methods with dispersion span 0.13 eV, or 10% of r²SCAN+rVV10's value.", "zero_point_term_to_add_eV": {"r²SCAN+rVV10": 0.0}}, {"quantity": "saddle's energy from the gas, for a later part of the step", "definition": "The energy of saddle 1 less that of the reactants apart. It's negative where the saddle lies below the gas's level.", "eV": {"r²SCAN+rVV10": -0.07, "HSE06-D3(BJ)": -0.19, "rev-vdW-DF2": -0.01, "RPBE": 0.4, "ωB97M-V": 0.06}, "agreement": "The slab's 4 methods with dispersion disagree on the sign, and span 0.25 eV. RPBE, without dispersion, has the opposite sign to r²SCAN+rVV10.", "zero_point_term_to_add_eV": {"r²SCAN+rVV10": 0.21}}, {"quantity": "reverse barrier, for a part of the step", "definition": "The energy of saddle 1 less that of the path's end. It's the largest such rise on the way back from the path's end.", "eV": {"r²SCAN+rVV10": 0.78, "HSE06-D3(BJ)": 0.89, "rev-vdW-DF2": 0.78, "RPBE": 0.75, "ωB97M-V": 0.83}, "agreement": "The slab's 4 methods with dispersion span 0.11 eV, or 14% of r²SCAN+rVV10's value.", "zero_point_term_to_add_eV": {"r²SCAN+rVV10": 0.07}}, {"quantity": "largest rise", "definition": "Each method's own largest rise from one state to a later one, between the reactants and the products, among the states that it calculated. In r²SCAN+rVV10 it's from the adsorbed complex to the products apart.", "eV": null, "withheld_because": ["The path frees another molecule than the named one, so the surface after the step has lost both."]}, {"quantity": "adsorption energy", "definition": "The energy of the adsorbed complex less that of the reactants apart. It's negative where the gas binds, and includes a proton's move to a base. Only places near the reacting sites were searched.", "eV": {"HSE06-D3(BJ)": -1.55, "rev-vdW-DF2": -1.23, "RPBE": -0.82, "ωB97M-V": -1.27}, "zero_point_term_to_add_eV": {"r²SCAN+rVV10": 0.21}}, {"quantity": "reaction energy", "definition": "The energy of the products apart less that of the reactants apart. It's negative where the step releases energy. The surface after was relaxed from this path's end, and may not be in its lowest form.", "eV": null, "withheld_because": ["The path frees another molecule than the named one, so the surface after the step has lost both."]}, {"quantity": "reaction energy to the lowest product found", "definition": "The same equation's energy, to the lowest product of a separate search over sites and conformers, which a learned potential proposed and DFT relaxed. No path to that product was calculated. This case's series take this value. Its route or site: over two bonded atoms. In it Ga86 is bonded to N77, N74, N73 and I145; I145 is bonded to Ga86.", "eV": {"r²SCAN+rVV10": -0.98, "HSE06-D3(BJ)": -1.23, "rev-vdW-DF2": -0.93, "RPBE": -0.74, "ωB97M-V": -0.97}, "agreement": "The slab's 4 methods with dispersion agree on the sign, and span 0.30 eV, or 31% of r²SCAN+rVV10's value. RPBE, without dispersion, has the same sign as r²SCAN+rVV10."}, {"quantity": "reaction energy before anything leaves", "definition": "The energy of the path's end less that of the reactants apart.", "eV": {"r²SCAN+rVV10": -0.85, "HSE06-D3(BJ)": -1.08, "rev-vdW-DF2": -0.78, "RPBE": -0.34, "ωB97M-V": -0.77}, "agreement": "The slab's 4 methods with dispersion agree on the sign, and span 0.31 eV, or 36% of r²SCAN+rVV10's value. RPBE, without dispersion, has the same sign as r²SCAN+rVV10.", "zero_point_term_to_add_eV": {"r²SCAN+rVV10": 0.14}}, {"quantity": "desorption energy of what leaves", "definition": "The energy of the products apart less that of the path's end. It includes the surface's relaxation afterwards, and no barrier to it was searched for.", "eV": null, "withheld_because": ["The path frees another molecule than the named one, so the surface after the step has lost both."]}], "rate_constants": {"about": "log₁₀ of rates in s⁻¹ over one saddle at one site, by harmonic transition-state theory. Each takes its method's energies, and r²SCAN+rVV10's quantum vibrations of the atoms that the zero-point terms cover, with those under 50 cm⁻¹ raised to that. The spread is that of the methods with dispersion. It isn't the whole error, since tunnelling, other paths, anharmonic motion and the other atoms' entropy are left out. None is given where a barrier is too low for the theory, or from a molecule that the method binds by under 3kT. They haven't been checked against measurements, and aren't rates of growth or etching.", "tables": [{"of": "From the gas over saddle 1. It's for a free site and an ideal gas at 1 Torr, and holds while adsorbed molecules mostly desorb again. None is given where they would mostly fill the site. That saddle is only a later part's, and an earlier one may lie higher.", "rates": [{"celsius": 250, "log10_per_second": {"r²SCAN+rVV10": null, "HSE06-D3(BJ)": null, "rev-vdW-DF2": 0.1, "RPBE": -3.8, "ωB97M-V": -0.5}}, {"celsius": 600, "log10_per_second": {"r²SCAN+rVV10": 1.2, "HSE06-D3(BJ)": 1.9, "rev-vdW-DF2": 0.9, "RPBE": -1.5, "ωB97M-V": 0.5}, "spread_in_decades": 1.4}]}, {"of": "From the adsorbed complex over saddle 1. That saddle is only a later part's, and an earlier one may lie higher.", "rates": [{"celsius": 25, "log10_per_second": {"r²SCAN+rVV10": -9.7, "HSE06-D3(BJ)": -10.3, "rev-vdW-DF2": -8.1, "RPBE": -8.0, "ωB97M-V": -9.8}, "spread_in_decades": 2.2}, {"celsius": 250, "log10_per_second": {"r²SCAN+rVV10": 0.1, "HSE06-D3(BJ)": -0.3, "rev-vdW-DF2": 1.0, "RPBE": 1.0, "ωB97M-V": 0.0}, "spread_in_decades": 1.3}, {"celsius": 600, "log10_per_second": {"r²SCAN+rVV10": 5.2, "HSE06-D3(BJ)": 5.0, "rev-vdW-DF2": 5.8, "RPBE": 5.8, "ωB97M-V": 5.2}, "spread_in_decades": 0.8}]}, {"of": "Backwards from the path's end over saddle 1. The molecule can desorb instead, so this doesn't rank gases by how readily they react. That saddle is only a later part's, and an earlier one may lie higher.", "rates": [{"celsius": 25, "log10_per_second": {"r²SCAN+rVV10": -2.5, "HSE06-D3(BJ)": -4.3, "rev-vdW-DF2": -2.3, "RPBE": -1.9, "ωB97M-V": -3.2}, "spread_in_decades": 2.0}, {"celsius": 250, "log10_per_second": {"r²SCAN+rVV10": 3.5, "HSE06-D3(BJ)": 2.5, "rev-vdW-DF2": 3.6, "RPBE": 3.9, "ωB97M-V": 3.1}, "spread_in_decades": 1.1}, {"celsius": 600, "log10_per_second": {"r²SCAN+rVV10": 6.7, "HSE06-D3(BJ)": 6.1, "rev-vdW-DF2": 6.7, "RPBE": 6.9, "ωB97M-V": 6.4}, "spread_in_decades": 0.6}]}]}, "notes": ["In the adsorbed complex a proton is already shared or has passed to a base, and no other bond has changed. That is the lowest state found before the highest saddle.", "The first search's path had its top at -0.07 eV from the reactants apart in r²SCAN+rVV10, and a saddle at which none of the step's bonds was clearly changing. So the search was repeated from another seed. That gave a path whose saddles and end reach -0.13 eV. It was less sound or not clearly better, so this record gives the first."], "states": {"about": "All of these are r²SCAN+rVV10's, unless a key names another method. An atom's number is its place in the cell, and a bonded neighbour is any atom within about 1.3 times the sum of the covalent radii, which at a saddle can be a mere contact. Energies count from the surface before the step, with any arriving gas far away. An imaginary wavenumber is from DFT's curvature along a direction that the optimiser's model gave, so its size is a lower limit. Stiff vibrations are the harmonic ones above 1300 cm⁻¹, of the atoms around the reacting bonds alone. A slab's gap and edges are those of the whole thin slab at its k-points, surface states and underside included, so they aren't the material's own. Those points omit Γ, so they can overstate even the slab's gap, and serve only to compare states. Where a molecule has no bound empty level, its LUMO is a state of its box. The dipole is the whole cell's, and is positive where its positive end is on top.", "in_order": [{"state": "the surface before the step", "is": "a minimum", "lengths_Å": {"N133–Ga93": 1.92}, "bonded_neighbours_Å": {"Ga86": "N110 1.91, N77 1.94, N73 1.95, N74 1.96", "Ga93": "N133 1.92, N77 1.94, N81 1.95, N80 1.95", "N133": "H134 1.02, H135 1.02, Ga93 1.92"}, "bader_charges_e": {"Ga86": 1.69, "Ga93": 1.68, "N133": -1.3}, "gap_eV": {"r²SCAN+rVV10": 3.07, "HSE06-D3(BJ)": 3.78}, "band_edges_from_the_vacuum_eV": {"r²SCAN+rVV10": {"highest_filled": -5.35, "lowest_empty": -2.28}, "HSE06-D3(BJ)": {"highest_filled": -5.89, "lowest_empty": -2.11}}, "dipole_e_Å": -0.53}, {"state": "the arriving gas", "is": "a molecule of HI", "lengths_Å": {"I145–H146": 1.61}, "stiff_vibrations_per_cm": [2322], "bonded_neighbours_Å": {"I145": "H146 1.61", "H146": "I145 1.61"}, "bader_charges_e": {"I145": 0.06, "H146": -0.06}, "homo_lumo_gap_eV": {"r²SCAN+rVV10": 5.62, "HSE06-D3(BJ)": 6.19}}, {"state": "the adsorbed complex", "is": "a minimum off the path, the lowest that was found before the step's heavy atoms react, which may lie at another site", "lengths_Å": {"I145–H146": 2.41, "H146–N133": 1.04, "I145–H123": 2.44}, "bonded_neighbours_Å": {"H123": "N122 1.04", "N133": "H134 1.03, H135 1.03, H146 1.04, Ga93 1.98", "I145": "none", "H146": "N133 1.04"}, "bader_charges_e": {"H123": 0.42, "N133": -1.28, "I145": -0.73, "H146": 0.43, "sum over the atoms from the gas": -0.3}, "gap_eV": {"r²SCAN+rVV10": 1.94, "HSE06-D3(BJ)": 2.45}, "dipole_e_Å": -1.6}, {"state": "the path's start", "is": "a minimum", "energy_eV": -1.17, "lengths_Å": {"Ga86–I145": 5.06, "N133–H146": 1.06, "I145–H146": 3.52, "N133–Ga93": 1.99}}, {"state": "saddle 1", "is": "a saddle", "energy_eV": -0.07, "lengths_Å": {"Ga86–I145": 4.45, "N133–H146": 1.06, "I145–H146": 3.86, "N133–Ga93": 2.0}, "angles_deg": {"H146–I145–Ga86": 66, "I145–H146–N133": 63, "Ga93–N133–H146": 104}, "imaginary_wavenumber_per_cm": 141, "bonded_neighbours_Å": {"Ga86": "N110 1.94, N77 1.94, N73 1.94, N74 1.94", "Ga93": "N77 1.91, N80 1.92, N81 1.92, N133 2.00", "N133": "H135 1.02, H134 1.04, H146 1.06, Ga93 2.00", "I145": "none", "H146": "N133 1.06"}, "bader_charges_e": {"Ga86": 1.66, "Ga93": 1.69, "N133": -1.26, "I145": -0.74, "H146": 0.48}, "gap_eV": {"r²SCAN+rVV10": 2.41, "HSE06-D3(BJ)": 2.95}, "dipole_e_Å": -1.28, "other_bonds_since_the_reactants": "Ga85–N110 formed, and Ga85–N106 parted"}, {"state": "intermediate 1", "is": "a minimum", "energy_eV": -0.38, "lengths_Å": {"Ga86–I145": 4.16, "N133–H146": 1.07, "I145–H146": 3.94, "N133–Ga93": 2.0}, "other_bonds_since_the_reactants": "Ga85–N110 formed, and Ga85–N106 parted"}, {"state": "saddle 2", "is": "a saddle", "energy_eV": -0.14, "lengths_Å": {"Ga86–I145": 3.97, "N133–H146": 1.06, "I145–H146": 3.95, "N133–Ga93": 1.99}, "angles_deg": {"H146–I145–Ga86": 71, "I145–H146–N133": 59, "Ga93–N133–H146": 105}, "imaginary_wavenumber_per_cm": 88, "bonded_neighbours_Å": {"Ga86": "N73 1.88, N77 1.90, N74 1.94", "Ga93": "N80 1.92, N81 1.92, N77 1.93, N133 1.99", "N133": "H135 1.01, H134 1.03, H146 1.06, Ga93 1.99", "I145": "none", "H146": "N133 1.06"}, "bader_charges_e": {"Ga86": 1.59, "Ga93": 1.69, "N133": -1.25, "I145": -0.7, "H146": 0.48}, "gap_eV": {"r²SCAN+rVV10": 2.47, "HSE06-D3(BJ)": 3.05}, "dipole_e_Å": -1.04, "other_bonds_since_the_reactants": "Ga85–N110 formed, and Ga85–N106 and Ga86–N110 parted"}, {"state": "the path's end", "is": "a minimum", "energy_eV": -0.85, "lengths_Å": {"Ga86–I145": 2.78, "N133–H146": 1.08, "I145–H146": 3.99, "N133–Ga93": 2.0}, "bonded_neighbours_Å": {"Ga86": "N73 1.91, N74 1.92, N77 1.93, I145 2.78", "Ga93": "N80 1.92, N77 1.92, N81 1.92, N133 2.00", "N133": "H135 1.02, H134 1.02, H146 1.08, Ga93 2.00", "I145": "Ga86 2.78", "H146": "N133 1.08"}, "bader_charges_e": {"Ga86": 1.55, "Ga93": 1.69, "N133": -1.27, "I145": -0.54, "H146": 0.49}, "gap_eV": {"r²SCAN+rVV10": 2.77, "HSE06-D3(BJ)": 3.56}, "dipole_e_Å": -0.67, "other_bonds_since_the_reactants": "Ga85–N110 formed, and Ga85–N106 and Ga86–N110 parted"}, {"state": "the surface after the step", "is": "a minimum", "lengths_Å": {"Ga86–I145": 2.67}, "stiff_vibrations_per_cm": [1574, 1612, 3315, 3500, 3505, 3582], "bonded_neighbours_Å": {"Ga86": "N73 1.92, N74 1.93, N77 1.94, I145 2.67", "Ga93": "N81 1.87, N80 1.87, N77 1.88", "I145": "Ga86 2.67"}, "bader_charges_e": {"Ga86": 1.55, "Ga93": 1.59, "I145": -0.52}, "gap_eV": {"r²SCAN+rVV10": 2.45, "HSE06-D3(BJ)": 3.26}, "band_edges_from_the_vacuum_eV": {"r²SCAN+rVV10": {"highest_filled": -5.34, "lowest_empty": -2.89}, "HSE06-D3(BJ)": {"highest_filled": -5.98, "lowest_empty": -2.72}}, "dipole_e_Å": -0.86, "other_bonds_since_the_reactants": "Ga85–N110 formed, and Ga85–N106 and Ga86–N110 parted"}, {"state": "the leaving gas", "is": "a molecule of NH₃", "lengths_Å": {"N133–H146": 1.01}, "stiff_vibrations_per_cm": [1669, 1669, 3474, 3591, 3592], "bonded_neighbours_Å": {"N133": "H134 1.01, H146 1.01, H135 1.01", "H146": "N133 1.01"}, "bader_charges_e": {"N133": -1.05, "H146": 0.35}, "homo_lumo_gap_eV": {"r²SCAN+rVV10": 6.23, "HSE06-D3(BJ)": 6.76}}]}, "structures": {"about": "Positions in Å of the reacting groups and the atoms that hold them, with the vacuum along +z. The minima and saddles are r²SCAN+rVV10's. The slab is periodic in its plane, so two bonded atoms may be printed a cell apart.", "the path's start": "N73 -1.85 6.34 14.73; N74 -1.83 9.53 14.74; N77 0.91 7.94 14.73; N80 3.66 9.53 14.73; N81 0.92 11.13 14.73; Ga86 -0.92 7.93 15.40; Ga93 1.82 9.52 15.31; N110 -0.90 7.63 17.26; N133 1.85 9.71 17.28; H134 1.11 9.34 17.91; H135 2.71 9.37 17.71; I145 -0.08 9.53 20.13; H146 1.83 10.76 17.45", "saddle 1": "N73 -1.93 6.32 14.58; N74 -1.79 9.49 14.77; N77 0.94 7.94 14.72; N80 3.67 9.55 14.73; N81 0.93 11.13 14.72; Ga86 -0.91 7.83 15.27; Ga93 1.83 9.53 15.29; N110 -0.79 6.65 16.80; N133 1.85 9.69 17.28; H134 1.08 9.26 17.84; H135 2.71 9.36 17.69; I145 -0.48 8.54 19.64; H146 1.83 10.74 17.46", "saddle 2": "N73 -1.91 6.34 14.63; N74 -1.80 9.48 14.80; N77 0.92 7.93 14.78; N80 3.66 9.54 14.74; N81 0.92 11.13 14.74; Ga86 -0.92 7.82 15.26; Ga93 1.84 9.54 15.32; N110 -0.73 5.69 16.98; N133 1.85 9.72 17.30; H134 1.06 9.28 17.80; H135 2.69 9.36 17.74; I145 -0.78 8.35 19.19; H146 1.83 10.77 17.48", "the path's end": "N73 -1.83 6.35 14.77; N74 -1.83 9.53 14.76; N77 0.92 7.94 14.78; N80 3.68 9.53 14.72; N81 0.91 11.12 14.72; Ga86 -0.92 7.94 15.34; Ga93 1.85 9.55 15.29; N110 -1.04 4.59 17.33; N133 1.99 9.79 17.27; H134 1.30 9.27 17.81; H135 2.92 9.57 17.62; I145 -0.87 8.05 18.11; H146 1.89 10.86 17.42"}, "notes_on_the_results": {"doubts": ["On the surface after the step, a further molecule has come loose.", "At the path's start I145–H146 parted already. No saddle was located for that, and one may lie higher.", "At saddle 1 none of the step's own bonds is clearly forming or breaking: each is either well beyond a bond's length or little changed by the unstable mode, in which H107 moves most. So it's either a very loose saddle or that of another motion on the way, such as a group's turning. Values that rest on it are this path's, and a better path may lie lower."]}, "run_times": ["search for the step's paths with the learned potential PET-MAD and D3(BJ), 2 runs (146 atoms): 7,167 to 7,666 s each on 16 vCPUs (AMD EPYC).", "starts for a second search with the learned potential PET-MAD and D3(BJ), 2 runs (146 atoms): 651 to 660 s each on 8 vCPUs (AMD EPYC).", "searches for saddles and their ends with a learned potential, and not DFT, 2 runs (146 atoms): 117 to 133 s each on one shared H100.", "single points on a second search's paths with the learned potential PET-MAD and D3(BJ), 2 runs (146 atoms): 158 to 270 s each on 4 vCPUs (AMD EPYC).", "r²SCAN+rVV10 relaxation, with the learned potential PET-MAD choosing the steps, 7 runs (142 to 146 atoms): 66 to 333 s each on 16 vCPUs (AMD EPYC, AMD EPYC 9755, Intel Xeon).", "r²SCAN+rVV10 single point, with a search for lower electronic states, 15 runs (142 to 146 atoms): 108 to 394 s each on 16 vCPUs (AMD EPYC, Intel Xeon, Intel Xeon 6975P-C, Intel Xeon Platinum 8488C).", "r²SCAN+rVV10 relaxation of a molecule in the DFT code, with the learned potential PET-MAD choosing the steps, 4 runs (2 to 4 atoms): 13 to 63 s each on 8 vCPUs (AMD EPYC, Intel Xeon).", "r²SCAN+rVV10 single point of a molecule in the DFT code, with a search for lower electronic states, 4 runs (2 to 4 atoms): 13 to 51 s each on 8 vCPUs (AMD EPYC, Intel Xeon).", "r²SCAN+rVV10 search for saddles and their ends in the DFT code, with the learned potential PET-MAD choosing the steps, 6 runs (146 atoms): 859 to 2,964 s each on 16 vCPUs (AMD EPYC, Intel Xeon).", "search for the lowest product with the learned potential PET-MAD and D3(BJ) (146 atoms): 653 s on 16 vCPUs (AMD EPYC).", "first guesses at the step's saddles with the learned potential PET-MAD and D3(BJ) (146 atoms): 901 s on 16 vCPUs (AMD EPYC).", "relaxations with a learned potential, and not DFT (142 atoms): 30 s on one shared H100.", "relaxations with the learned potential PET-MAD and D3(BJ) (142 atoms): 63 s on 8 vCPUs (AMD EPYC).", "rev-vdW-DF2 single point, with a search for lower electronic states, 2 runs (142 to 144 atoms): 95 to 117 s each on 16 vCPUs (AMD EPYC, Intel Xeon).", "RPBE single point, with a search for lower electronic states, 2 runs (142 to 144 atoms): 82 to 108 s each on 16 vCPUs (Intel Xeon).", "HSE06-D3(BJ) single point, with a search for lower electronic states, 2 runs (142 to 144 atoms): 692 to 824 s each on 16 vCPUs (AMD EPYC).", "ωB97M-V single point, with a search for lower electronic states, 2 runs (142 to 144 atoms): 3,201 to 5,921 s each on 16 vCPUs (Intel Xeon).", "rev-vdW-DF2 single point of a molecule in the DFT code, with a search for lower electronic states, 2 runs (2 to 4 atoms): 12 to 24 s each on 8 vCPUs (AMD EPYC, Intel Xeon).", "RPBE single point of a molecule in the DFT code, with a search for lower electronic states, 2 runs (2 to 4 atoms): 9 to 14 s each on 8 vCPUs (AMD EPYC).", "HSE06-D3(BJ) single point of a molecule in the DFT code, with a search for lower electronic states, 2 runs (2 to 4 atoms): 14 to 24 s each on 8 vCPUs (AMD EPYC).", "ωB97M-V single point of a molecule in the DFT code, with a search for lower electronic states, 2 runs (2 to 4 atoms): 59 to 76 s each on 8 vCPUs (Intel Xeon).", "rev-vdW-DF2 single points on 5 structures in the DFT code, with a search for lower electronic states (146 atoms): 414 s on 16 vCPUs (AMD EPYC).", "RPBE single points on 5 structures in the DFT code, with a search for lower electronic states (146 atoms): 654 s on 16 vCPUs (AMD EPYC).", "HSE06-D3(BJ) single points on 5 structures in the DFT code, with a search for lower electronic states (146 atoms): 127 s on one H100.", "ωB97M-V single points on 5 structures in the DFT code, with a search for lower electronic states (146 atoms): 281 s on one H100.", "r²SCAN+rVV10 force constants by finite differences in the DFT code, 9 runs (142 to 146 atoms): 1,091 to 3,372 s each on 16 vCPUs (AMD EPYC, AMD EPYC 9755, Intel Xeon 6975P-C).", "r²SCAN+rVV10 force constants by finite differences in the DFT code, 2 runs (2 to 4 atoms): 43 to 50 s each on 8 vCPUs (AMD EPYC, Intel Xeon).", "rev-vdW-DF2 single points on 4 structures in the DFT code, with a search for lower electronic states (146 atoms): 548 s on 16 vCPUs (Intel Xeon 6975P-C).", "RPBE single points on 4 structures in the DFT code, with a search for lower electronic states (146 atoms): 501 s on 16 vCPUs (Intel Xeon 6975P-C).", "HSE06-D3(BJ) single points on 4 structures in the DFT code, with a search for lower electronic states (146 atoms): 104 s on one H100.", "ωB97M-V single points on 4 structures in the DFT code, with a search for lower electronic states (146 atoms): 239 s on one H100."]}